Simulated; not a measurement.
{"formula": "AgAlS2", "space_group": "I-42d", "property": "infrared spectrum", "method": {"name": "r²SCAN, from the harmonic vibrations at Γ and the Born charges", "program": "dft", "known_error": "In our tests of r²SCAN on 200 measured infrared and Raman lines of 41 crystals, half of the frequencies were within 1.6% and nine in ten within 7%, soft ones worst, but no intensity was compared with a measurement."}, "notes": ["By symmetry, the optical modes are A1 + 3B1, seen in Raman spectra alone; 3B2 + 6E, seen in both Raman and infrared spectra; and 2A2, seen in neither.", "Only a few kinds of bond are examined in naming a mode's motion, so it may also stretch others.", "The lines are at their harmonic, transverse frequencies. Stability away from Γ wasn't calculated. Intensities are areas, averaged over directions and for a mole of the formula as it's written. A relative one has the largest as 100, and is null where symmetry forbids the line. Brackets give the direction of the field that is absorbed. Only the main shares of the kinetic energy are given.", "The remaining notes are on the crystal's structure and ground state.", "r²SCAN puts Cu's and Ag's filled d levels too high, so such a compound's gap is typically 0.6 to 1.1 eV too narrow, and can close."], "structure": {"cell": {"a": 5.73, "c": 10.345}, "sites": [["Ag", "4a", 0, 0, 0], ["Al", "4b", 0, 0, 0.5], ["S", "8d", 0.2952, 0.25, 0.125]], "relaxed_in": "r²SCAN", "starting_structure": "a calculated one from the Open Quantum Materials Database"}, "values": {"infrared_active_lines": 9, "strongest_line_cm-1": 441, "its_intensity_km_per_mol": 564, "total_intensity_km_per_mol": 1471, "highest_polar_longitudinal_frequency_cm-1": 492, "lines": [{"frequency_cm-1": 37, "symmetry": "E (⊥ c)", "relative_intensity": 0, "raman_active": true, "kinetic_energy": "Ag 84%"}, {"frequency_cm-1": 56, "symmetry": "B1", "relative_intensity": null, "raman_active": true, "kinetic_energy": "Ag 96%"}, {"frequency_cm-1": 76, "symmetry": "B2 (∥ c)", "relative_intensity": 0, "raman_active": true, "kinetic_energy": "Ag 42%, S 30%, Al 28%"}, {"frequency_cm-1": 115, "symmetry": "E (⊥ c)", "relative_intensity": 4, "raman_active": true, "kinetic_energy": "Ag 43%, S 33%, Al 24%"}, {"frequency_cm-1": 215, "symmetry": "E (⊥ c)", "relative_intensity": 0, "raman_active": true, "kinetic_energy": "S 65%, Al 23%"}, {"frequency_cm-1": 218, "symmetry": "E (⊥ c)", "relative_intensity": 12, "raman_active": true, "kinetic_energy": "S 75%, Al 17%"}, {"frequency_cm-1": 226, "symmetry": "B2 (∥ c)", "relative_intensity": 17, "raman_active": true, "kinetic_energy": "S 83%"}, {"frequency_cm-1": 241, "symmetry": "A2", "relative_intensity": null, "raman_active": false, "kinetic_energy": "S 100%"}, {"frequency_cm-1": 249, "symmetry": "B1", "relative_intensity": null, "raman_active": true, "kinetic_energy": "S 71%, Al 26%"}, {"frequency_cm-1": 293, "symmetry": "A1", "relative_intensity": null, "raman_active": true, "kinetic_energy": "S 100%"}, {"frequency_cm-1": 379, "symmetry": "A2", "relative_intensity": null, "raman_active": false, "kinetic_energy": "S 100%", "motion": "stretches Al–S"}, {"frequency_cm-1": 415, "symmetry": "B1", "relative_intensity": null, "raman_active": true, "kinetic_energy": "Al 73%, S 27%", "motion": "stretches Al–S"}, {"frequency_cm-1": 426, "symmetry": "E (⊥ c)", "relative_intensity": 60, "raman_active": true, "kinetic_energy": "Al 71%, S 29%", "motion": "stretches Al–S"}, {"frequency_cm-1": 440, "symmetry": "B2 (∥ c)", "relative_intensity": 68, "raman_active": true, "kinetic_energy": "S 55%, Al 45%", "motion": "stretches Al–S"}, {"frequency_cm-1": 441, "symmetry": "E (⊥ c)", "relative_intensity": 100, "raman_active": true, "kinetic_energy": "S 52%, Al 48%", "motion": "stretches Al–S"}]}, "ground_state": {"method": "r²SCAN", "program": "dft", "energy_above_hull_meV_per_atom": 0, "magnetic_order": "none"}, "notes_on_the_results": {"notes": ["The Born charges, as means over directions and each element's atoms, are 1.02 for Ag, 2.67 for Al and −1.84 for S. A line's dipole needn't follow from the mean Born charges, since their principal values run from −2.56 to −1.26 for S.", "The remaining notes are on the crystal's structure and ground state.", "The crystal's relaxation began in space group Cc with 8 atoms in the primitive cell, and ended within 0.03 Å of the higher symmetry of space group I-42d."]}, "run_times": {"this_property": ["r²SCAN DFPT Γ-point phonons, permittivity and Born charges with their ground state (8 atoms, 100 k-points, further k-points of its own for the field's response): 36 s on 16 vCPUs (AMD EPYC)."]}}